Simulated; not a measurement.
{"film": "amorphous In–Ga–Zn oxide (In:Ga:Zn = 1:3:6)", "defect": "an added H₂ molecule", "series": "H₂ molecules in amorphous In–Ga–Zn oxide (In:Ga:Zn = 1:3:6), from site to site", "method": "Plane-wave PAW DFT in our DFT code, at the one k-point (¼, ¼, ¼) and at the film's own fixed lattice. r²SCAN found the structures, with the middle of a smooth cutoff at 330 eV in the searches and then at 540 eV. HSE06, DD-PBE0 and HISS are single points at those structures, at 510 eV. DD-PBE0 has 1/ε∞ = 0.288 of exact exchange, by the film's calculated ε∞, and HISS is a double range-separated hybrid. An even number of electrons was relaxed without spin, and then tested for a lower magnetic state in r²SCAN, but in the hybrids only at saddles with a narrow gap. \"HSE06, relaxed\" is no single point, but has each structure converged again in HSE06. At each charge DFT relaxed starting structures about the site, and for a full shell that stayed there a learned potential proposed more. The lowest form at the site was taken, which needn't be the lowest in the cell. Where hops were searched, it then settled, step by step, into any lower minimum that it reaches with its electrons kept, either over less than 0.2 eV or, if that minimum is no hop away, by a way no higher than its lowest hop. Values are for the settled form unless they say otherwise. Only intact H₂ was searched, and a split pair may lie lower. Its turning is treated as a harmonic vibration, which is crude in a wide void. A formation energy has the Fermi level at the conduction edge, counts O from ½O₂ and H from ½H₂ at rest, and has Kumagai and Oba's correction for a charge's images. A level (q/q′) is the Fermi level at which those charges tie. Levels are counted from the same method's conduction edge in the perfect cell, with its atoms at rest, so a negative one is in the gap and a positive one in the band. That edge is at Γ, from a 2×2×2 mesh. Electrons that spread over more than a quarter of the atoms are the band's, and give no value. Atoms' shares and charges, lengths and harmonic wavenumbers are r²SCAN's. A free energy adds the ideal gas and three modes for each atom that comes or goes, and no other change in the film's vibrations or edges. To see whether the glass itself had relaxed, each full shell's form was undone, with any missing O put back in the best of up to 25 holes. A form one hop away wasn't, and may include such a gain. It's the end of one of the lowest few hops, and others may end lower. In, Ga and Zn count as bonded to O within 2.65, 2.35 and 2.5 Å, and to H within 2.45, 2.2 and 2.25. A bond to O is broken or made if it passes that by 0.15 Å on both sides. Coordinates are in Å from the O, the vacant site, the H or the middle of two H.", "film's_making": "The film is modelled by 8 cubic, periodic and stoichiometric cells of 154 atoms, with no surface and no hydrogen of their own. A learned potential cooled each from a melt, at 10 K/ps from 1,900 to 700 K, at no pressure. r²SCAN relaxed the cells to zero pressure, though a cube keeps a shear stress of about 1 GPa, and aged them: it put a vacancy (neutral, and +2) or a proton at each O, or a hydride beside each metal atom, relaxed, undid that and relaxed again, and kept any form that was over 0.04 eV lower with no O–O or metal–metal bond. A wider search can still find lower ones. A sputtered or ALD film isn't made so, and its structure may differ.", "known_errors": "At 34 sites r²SCAN's search was repeated with twice the effort and another seed. Of their 60 forms, 49 kept their energy within 0.05 eV. Seven came out lower, by up to 0.4 eV (about 30% of r²SCAN's gap), and four higher, by up to 0.75. Forms in five compositions were relaxed again in cells eight times as large, in r²SCAN at the lower cutoff and with no new search. Some bare vacancies then gave their electrons to the band, and fell by 0.4 to 1.5 eV (30% of r²SCAN's gap or more), so the small cell can hold forms that a film wouldn't. They were all three neutral ones whose filled level lay within 0.3 eV of the conduction edge, three of 13 from there to 0.7, and seven of nine at +1 within 0.6, but none of 13 deeper forms. With electrons kept at the defect, 39 levels moved by 0.05 eV (root mean square; 4% of that gap), and 81 formation energies by 0.06, but 20 others, in which more than five atoms move over 0.5 Å, by 0.18 (15%). At the same structures, 16 r²SCAN levels differed in VASP by 0.04 eV, and 40 formation energies by 0.07 (root mean squares; 3 and 5% of the gap). From each method's conduction edge, 29 levels lay on average 0.57 eV higher in r²SCAN than in the RPA with G₀W₀'s edge, and 0.40 higher in HSE06 (19 and 14% of G₀W₀'s gap). DD-PBE0's and HISS's differed from the RPA's by 2 and 5% of it (root mean squares), though their gaps are 17% wider.", "lab_check": "We found no measured energy of H₂ in such a film, so that is unchecked. In crystalline ZnO, r²SCAN's harmonic H–H stretch was 1.4% under the one that measured lines imply.", "cell": {"atoms": "In7 Ga21 Zn42 O84", "side_Å": 12.43, "film's_density_g/cm³": 5.44}, "site": "cell 6, site 107, an O that was chosen beside its cell's widest void", "cell's_gap_eV": {"r²SCAN": 1.45, "HSE06": 2.62, "DD-PBE0": 3.69, "HISS": 3.51, "HSE06, relaxed": 2.67}, "charges": [{"charge": "0", "starting_structures": "33, of which 2 went to another place or bonding", "hydrogen_is": "H₂", "hydrogen": [{"nearest_O_Å": 2.393, "other_H_Å": 0.75, "Bader_charge_e": -0.03}, {"nearest_O_Å": 2.255, "other_H_Å": 0.75, "Bader_charge_e": 0.01}], "from_the_chosen_site_Å": 2.45, "film's_change": {"furthest_move": "O by 0.07 Å"}, "atoms_within_3.5_Å_xyz": "H -0.15 0.17 0.30; H 0.15 -0.17 -0.30; Zn -1.43 -1.93 -0.43; Zn -0.67 2.14 -1.07; O 0.38 -2.46 0.47; O 0.92 -0.29 -2.42; O -1.69 1.94 0.78; O 1.25 2.25 -1.20; O 0.77 1.39 2.36; O -2.16 1.28 -1.93; Zn -1.01 0.09 -3.01; Ga -1.03 1.62 2.53; O -1.56 -1.60 -2.30; Zn -3.10 0.84 -0.22; Ga 2.18 1.03 -2.16; O -3.15 -1.05 0.32; Zn 2.01 -0.03 2.73; O 3.11 -0.66 1.22", "H's_wavenumbers_cm⁻¹": [4247, 564, 520, 474, 313, 155], "formation_energy_eV": {"r²SCAN": 0.15, "HSE06": 0.25, "DD-PBE0": 0.23, "HISS": 0.18, "HSE06, relaxed": 0.25}, "to_add_for_a_free_energy_eV": {"for its H, against 0.05 bar of H₂": {"100 °C": 0.58, "250 °C": 0.78, "400 °C": 0.97}}}], "note_on_the_runs": "A run of rough relaxations has up to four, with the time of all and the steps of the longest.", "run_times": ["rough r²SCAN relaxations of a search, in our DFT code, 11 runs (154 to 156 atoms): 48 to 472 s each on 8 vCPUs (AMD EPYC).", "relaxations with a learned potential, and not DFT (156 atoms): 3 s on one shared H100.", "r²SCAN relaxation and single point, in our DFT code, 2 runs (154 to 156 atoms): 198 to 232 s each on 8 vCPUs (AMD EPYC).", "single points in HSE06, DD-PBE0, HISS, with the search for lower states, in our DFT code, 2 runs (154 to 156 atoms): 35 to 46 s each on one H200.", "HSE06 relaxation and single point, in our DFT code, 2 runs (154 to 156 atoms): 23 to 24 s each on one H200.", "r²SCAN force constants by finite differences, in our DFT code (156 atoms): 335 s on 8 vCPUs (AMD EPYC).", "the molecule H₂ in each method, in our DFT code (2 atoms): 46 s on one H200.", "single points in r²SCAN, HSE06, DD-PBE0, HISS, with the search for lower states, in our DFT code (154 atoms): 112 s on one H200.", "single points in HSE06, with the search for lower states, in our DFT code (154 atoms): 38 s on one H200."]}